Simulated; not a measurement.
{"formula": "K2Pa2O5F2", "space_group": "I4/mmm", "property": "band gap", "method": {"name": "HSE06, without phonons or spin–orbit coupling, but for the values that name the coupling", "program": "dft", "known_error": "In our three tests on gaps that end in an empty f level, HSE06 without spin–orbit coupling lay 0 to 1.1 eV above the measured optical gap."}, "notes": ["The change that spin–orbit coupling makes to the gap is from HSE06 made self-consistent with it.", "Coordinates of k are in the reciprocal axes of the conventional cell.", "The remaining notes are on the crystal's structure and ground state.", "Few compounds of Pa have been made, so a missing competing phase is likelier than usual."], "structure": {"cell": {"a": 4.253, "c": 22.807}, "sites": [["K", "4e", 0, 0, 0.3107], ["Pa", "4e", 0, 0, 0.0929], ["O", "2a", 0, 0, 0], ["O", "8g", 0, 0.5, 0.1073], ["F", "4e", 0, 0, 0.1961]], "relaxed_in": "r²SCAN", "starting_structure": "a calculated one from the Alexandria database"}, "values": {"band_gap_eV": 4.73, "gap_type": "indirect", "valence_top_at": "Γ", "conduction_bottom_at": "zone-boundary point k = (0.5, 0.5, 0)", "least_direct_gap_eV": 4.93, "least_direct_gap_at": "Γ", "band_gap_with_spin_orbit_eV": 4.06, "least_direct_gap_with_spin_orbit_eV": 4.35}, "ground_state": {"method": "r²SCAN", "program": "dft", "energy_above_hull_meV_per_atom": 54, "band_gap_eV": 3.16, "band_gap_with_spin_orbit_eV": 2.53, "magnetic_order": "none"}, "run_times": {"this_property": ["HSE06 single point with band energies, 2 runs (11 atoms, 25 k-points): 39 s (bands at 4 k-points) and 42 s (bands at 1 k-point) on 16 vCPUs (Intel Xeon).", "HSE06+SOC single point with band energies (11 atoms, 25 k-points, bands at 1 k-point): 1.7 min on 16 vCPUs (Intel Xeon).", "Together these used 49 vCPU-minutes."]}}